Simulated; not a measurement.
{"formula": "Ru2MnGa", "space_group": "P4/mmm", "property": "plasma frequency and Fermi velocity", "method": {"name": "r²SCAN", "program": "The DFT code and BoltzTraP2 26.3.1", "known_error": "In our tests on 28 metals, its plasma frequencies missed the measured ones by 13% in the median and were mostly too high, most of all in the magnets Fe and FeSn, at 1.7 and 2.6 times the measured."}, "notes": ["BoltzTraP2 interpolated the bands from 1183 irreducible k-points. The sums over the Fermi surface are at 300 K, without spin–orbit coupling. The plasma frequency is Drude's, unscreened. All electrons are taken to have one mean free path λ, which isn't calculated. Correlations that make electrons heavier are left out.", "These are the figures of the magnetic order that is given, and can change much with that order.", "The remaining notes are on the crystal's structure and ground state.", "r²SCAN can give a metal moments that are too large, or that the real one lacks, and can choose the wrong order."], "structure": {"cell": {"a": 4.223, "c": 3.002}, "sites": [["Ru", "2e", 0, 0.5, 0.5], ["Mn", "1a", 0, 0, 0], ["Ga", "1c", 0.5, 0.5, 0]], "relaxed_in": "r²SCAN", "starting_structure": "a calculated one from the Open Quantum Materials Database"}, "values": {"plasma_frequency_eV": 4.79, "rms_fermi_velocity_1e5_m_per_s": 4.38, "resistivity_times_mean_free_path_1e-16_ohm_m2": 10.0, "lowest_plasma_frequency_eV": 4.57, "highest_plasma_frequency_eV": 5.18, "resistivity_times_mean_free_path_along_best_axis_1e-16_ohm_m2": 8.77, "resistivity_times_mean_free_path_along_worst_axis_1e-16_ohm_m2": 10.8}, "ground_state": {"method": "r²SCAN", "program": "dft", "energy_above_hull_meV_per_atom": 48, "magnetic_order": "antiferromagnetic"}, "notes_on_the_results": {"notes": ["The plasma frequency is 4.57 eV in the ab plane and 5.18 along c, with a root mean square of 4.79. On their own k-mesh, these sums have 0.61 states per eV and atom at the Fermi level.", "The resistivity times λ is 10.8 × 10⁻¹⁶ Ω m² in the ab plane and 8.77 along c, with a harmonic mean of 10.0.", "The remaining notes are on the crystal's structure and ground state.", "The crystal lies 48 meV per atom above another structure of this formula, one from the Materials Project in space group Fm-3m."]}, "run_times": {"this_property": ["r²SCAN single point with band energies, 8 runs (8 atoms, 2,048 k-points, spin-polarised): from 9 s (bands at 75 k-points) to 33 s (bands at 453 k-points) on 16 vCPUs, summing to 3.2 min.", "BoltzTraP2, band interpolation and Boltzmann transport, 4 runs (8 atoms): from 5 s (16 bands, 180 irreducible k-points) to 13 s (16 bands, 1,183 irreducible k-points) on 4 vCPUs (Intel Xeon), summing to 32 s.", "Together these used 53 vCPU-minutes."]}}